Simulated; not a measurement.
{"formula": "PdI2Br", "space_group": "Pmmn", "property": "plasma frequency and Fermi velocity", "method": {"name": "r²SCAN+rVV10", "program": "The DFT code and BoltzTraP2 26.3.1", "known_error": "In our tests on 28 metals, its plasma frequencies missed the measured ones by 13% in the median and were mostly too high, most of all in the magnets Fe and FeSn, at 1.7 and 2.6 times the measured."}, "notes": ["BoltzTraP2 interpolated the bands from 603 irreducible k-points. The sums over the Fermi surface are at 300 K, without spin–orbit coupling. The plasma frequency is Drude's, unscreened. All electrons are taken to have one mean free path λ, which isn't calculated. Correlations that make electrons heavier are left out."], "caution": "The crystal's structure or ground state is in some doubt; see the notes after the results.", "structure": {"origin_choice": 2, "cell": {"a": 3.797, "b": 5.725, "c": 10.882}, "sites": [["Pd", "2a", 0.25, 0.25, 0.2434], ["I", "2b", 0.25, 0.75, 0.2442], ["I", "2b", 0.25, 0.75, 0.5871], ["Br", "2b", 0.25, 0.75, 0.9129]], "relaxed_in": "r²SCAN+rVV10", "starting_structure": "a calculated one from the Alexandria database"}, "values": {"plasma_frequency_eV": 3.24, "rms_fermi_velocity_1e5_m_per_s": 3.97, "resistivity_times_mean_free_path_1e-16_ohm_m2": 22.0, "lowest_plasma_frequency_eV": 1.41, "highest_plasma_frequency_eV": 4.8, "resistivity_times_mean_free_path_along_best_axis_1e-16_ohm_m2": 13.2, "resistivity_times_mean_free_path_along_worst_axis_1e-16_ohm_m2": 68.6}, "ground_state": {"method": "r²SCAN+rVV10", "program": "dft", "energy_above_hull_meV_per_atom": 49, "magnetic_order": "none"}, "notes_on_the_results": {"notes": ["The plasma frequency is 4.80 eV along b, 2.55 along a and 1.41 along c, with a root mean square of 3.24. On their own k-mesh, these sums have 0.76 states per eV and atom at the Fermi level.", "The resistivity times λ is 13.2 × 10⁻¹⁶ Ω m² along b, 21.9 along a and 68.6 along c, with a harmonic mean of 22.0.", "The remaining notes are on the crystal's structure and ground state.", "The crystal's relaxation moved far from the starting structure.", "The crystal's relaxation began in space group P2_1/m with 8 atoms in the primitive cell, and ended within 0.03 Å of the higher symmetry of space group Pmmn.", "In our runs, under 1% of the halogen-rich crystals that began from a measured structure were metals without moments. So the real crystal may distort, split its valences or take moments, and have a gap, though HSE06 seldom opened one in such a metal's own structure."]}, "run_times": {"this_property": ["r²SCAN+rVV10 single point with band energies, 5 runs (8 atoms, 192 k-points): from 12 s (bands at 91 k-points) to 25 s (bands at 603 k-points) on 16 vCPUs (Intel Xeon), summing to 89 s.", "BoltzTraP2, band interpolation and Boltzmann transport, 3 runs (8 atoms, 6 bands): from 3 s (91 irreducible k-points) to 5 s (603 irreducible k-points) on 4 vCPUs (AMD EPYC), summing to 11 s.", "Together these used 24 vCPU-minutes."]}}